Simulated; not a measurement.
{"material": "amorphous Nd₀.₇Ca₀.₃O₁.₃₅ on GaN", "family": "amorphous insulators on GaN and silicon carbide", "design": {"channel": "GaN", "host": "Nd", "guest": "Ca", "share": 0.3, "nitrogen": 0}, "what": "one periodic stack of amorphous Nd₀.₇Ca₀.₃O₁.₃₅ and GaN(0001), with two interfaces", "formula": "Ca13Ga120Nd30H18N120O67", "method": "Quenched from the melt with the learned potential PET-MAD, and partly relaxed in r²SCAN (our DFT code) with the channel's inner planes held. The barriers use this stack's line-up, HSE06 edges for the channel, and dielectric-dependent PBE0 edges for the vibrating glass. The channel is two mirrored halves, whose backs are capped with hydrogen and face each other across a gap.", "check_against_measurements": {"summary": "Barriers for holes were compared with 18 photoemission values from three groups, mostly of simple oxides on GaN. A change of insulator within one group's values was 0.63 eV off, against 1.03 eV for predicting no change, but among the metal oxides alone it was hardly better than predicting no change. Barriers for electrons failed the same check (1.6 eV off, no better than no change), and oxynitrides, the interface's own dipole and the other properties are unchecked.", "properties": {"barrier for holes": {"bar": "missed, with an error in a change of 0.63 eV, where 0.5 was allowed and predicting no change gives 1.03", "least_change_taken_as_resolved": "0.65 eV"}}, "failed": {"barrier for electrons": "an error in a change of 1.63 eV, against a bar of 0.50 and 1.60 for predicting no change"}}, "known_limit": "Against 12 measured cases on GaN and SiC, ten of this method's conduction edges were within about 0.8 eV, as often high as low. MgO's was about 3 eV too low, and that of an oxide of Al and Ti 1.5 eV too high. So a change in the barrier for electrons between insulators was no better than predicting none. Where our DFT code holds a lanthanide's 4f shell in the core, it uses pslibrary's PAW files with an added f projector. That projector was set by agreement with VASP, so a repeat in VASP isn't wholly independent.", "caveats": ["The learned potential treated Nd as La. DFT has Nd with its 4f shell in the core, so the edges leave out any 4f levels.", "By our own rule, a cell is partly crystallised if its cations' strongest Bragg peak is over half a perfect crystal's. Glassy ones have 0.15 to 0.4 of it, and some lie between.", "The hybrid's gaps of these glasses can miss those of real films by about 2 eV either way. Silica's is 9.9 eV against a measured 8.9 (Afanas'ev and Stesmans, 2000), and MgO's barriers on GaN are 2.3 eV for holes and 0.1 for electrons, against a measured 1.2 and 2.8 (Supardan and colleagues, 2019)."], "quench_ps": 13.8, "partly_crystallised": false, "strongest_bragg_peak_of_the_cations": 0.459, "barriers_ev": {"electrons": 1.96, "holes": -0.152}, "r2scan_gap_at_one_k_point_ev": 1.596, "largest_force_left_ev_angstrom": 0.229, "structure_from_learned_potential": {"lattice_angstrom": [[9.567, 5.524, 0.0], [-9.567, 5.524, 0.0], [0.0, 0.0, 49.018]], "sites_fractional": [["Ga", 0.997, 0.5053, 0.5737], ["Ga", 0.1717, 0.8347, 0.5739], ["Ga", 0.989, 0.9862, 0.5742], ["Ga", 0.163, 0.3286, 0.5642], ["Ga", 0.3261, 0.6579, 0.5764], ["Ga", 0.3308, 0.166, 0.575], ["Ga", 0.5, 0.4957, 0.5645], ["Ga", 0.6602, 0.8246, 0.5762], ["Ga", 0.505, 0.0028, 0.5749], ["Ga", 0.6659, 0.3395, 0.5749], ["Ga", 0.8366, 0.6659, 0.5601], ["Ga", 0.8359, 0.1697, 0.575], ["N", 0.1674, 0.6657, 0.5601], ["N", 0.337, 0.0035, 0.5606], ["N", 0.158, 0.1573, 0.5599], ["N", 0.3333, 0.4973, 0.5588], ["N", 0.4948, 0.8256, 0.5619], ["N", 0.4969, 0.3282, 0.5589], ["N", 0.666, 0.6649, 0.558], ["N", 0.826, 0.9954, 0.5613], ["N", 0.6718, 0.1744, 0.5608], ["N", 0.8302, 0.4956, 0.5572], ["N", 0.005, 0.8332, 0.5577], ["N", 0.0003, 0.3385, 0.5594], ["Ga", 0.1671, 0.6669, 0.5203], ["Ga", 0.3348, 0.0003, 0.5205], ["Ga", 0.1661, 0.163, 0.5191], ["Ga", 0.333, 0.5022, 0.5178], ["Ga", 0.499, 0.8327, 0.5212], ["Ga", 0.5, 0.3297, 0.5188], ["Ga", 0.6655, 0.6689, 0.5172], ["Ga", 0.8319, 0.9997, 0.5208], ["Ga", 0.6671, 0.1671, 0.5207], ["Ga", 0.8328, 0.4953, 0.5178], ["Ga", 0.0051, 0.8374, 0.5179], ["Ga", 0.9969, 0.3335, 0.5189], ["N", 0.0, 0.5, 0.5064], ["N", 0.1667, 0.8333, 0.5064], ["N", 0.0, 0.0, 0.5064], ["N", 0.1667, 0.3333, 0.5064], ["N", 0.3333, 0.6667, 0.5064], ["N", 0.3333, 0.1667, 0.5064], ["N", 0.5, 0.5, 0.5064], ["N", 0.6667, 0.8333, 0.5064], ["N", 0.5, 0.0, 0.5064], ["N", 0.6667, 0.3333, 0.5064], ["N", 0.8333, 0.6667, 0.5064], ["N", 0.8333, 0.1667, 0.5064], ["Ga", 0.0, 0.5, 0.4664], ["Ga", 0.1667, 0.8333, 0.4664], ["Ga", 0.0, 0.0, 0.4664], ["Ga", 0.1667, 0.3333, 0.4664], ["Ga", 0.3333, 0.6667, 0.4664], ["Ga", 0.3333, 0.1667, 0.4664], ["Ga", 0.5, 0.5, 0.4664], ["Ga", 0.6667, 0.8333, 0.4664], ["Ga", 0.5, 0.0, 0.4664], ["Ga", 0.6667, 0.3333, 0.4664], ["Ga", 0.8333, 0.6667, 0.4664], ["Ga", 0.8333, 0.1667, 0.4664], ["N", 0.1667, 0.6667, 0.4534], ["N", 0.3333, 1.0, 0.4534], ["N", 0.1667, 0.1667, 0.4534], ["N", 0.3333, 0.5, 0.4534], ["N", 0.5, 0.8333, 0.4534], ["N", 0.5, 0.3333, 0.4534], ["N", 0.6667, 0.6667, 0.4534], ["N", 0.8333, 1.0, 0.4534], ["N", 0.6667, 0.1667, 0.4534], ["N", 0.8333, 0.5, 0.4534], ["N", 0.0, 0.8333, 0.4534], ["N", 1.0, 0.3333, 0.4534], ["Ga", 0.1667, 0.6667, 0.4134], ["Ga", 0.3333, 1.0, 0.4134], ["Ga", 0.1667, 0.1667, 0.4134], ["Ga", 0.3333, 0.5, 0.4134], ["Ga", 0.5, 0.8333, 0.4134], ["Ga", 0.5, 0.3333, 0.4134], ["Ga", 0.6667, 0.6667, 0.4134], ["Ga", 0.8333, 1.0, 0.4134], ["Ga", 0.6667, 0.1667, 0.4134], ["Ga", 0.8333, 0.5, 0.4134], ["Ga", 0.0, 0.8333, 0.4134], ["Ga", 1.0, 0.3333, 0.4134], ["N", 0.0, 0.5, 0.4004], ["N", 0.1667, 0.8333, 0.4004], ["N", 0.0, 0.0, 0.4004], ["N", 0.1667, 0.3333, 0.4004], ["N", 0.3333, 0.6667, 0.4004], ["N", 0.3333, 0.1667, 0.4004], ["N", 0.5, 0.5, 0.4004], ["N", 0.6667, 0.8333, 0.4004], ["N", 0.5, 0.0, 0.4004], ["N", 0.6667, 0.3333, 0.4004], ["N", 0.8333, 0.6667, 0.4004], ["N", 0.8333, 0.1667, 0.4004], ["Ga", 0.0, 0.5, 0.3605], ["Ga", 0.1667, 0.8333, 0.3605], ["Ga", 0.0, 0.0, 0.3605], ["Ga", 0.1667, 0.3333, 0.3605], ["Ga", 0.3333, 0.6667, 0.3605], ["Ga", 0.3333, 0.1667, 0.3605], ["Ga", 0.5, 0.5, 0.3605], ["Ga", 0.6667, 0.8333, 0.3605], ["Ga", 0.5, 0.0, 0.3605], ["Ga", 0.6667, 0.3333, 0.3605], ["Ga", 0.8333, 0.6667, 0.3605], ["Ga", 0.8333, 0.1667, 0.3605], ["N", 0.1667, 0.6667, 0.3474], ["N", 0.3333, 1.0, 0.3474], ["N", 0.1667, 0.1667, 0.3474], ["N", 0.3333, 0.5, 0.3474], ["N", 0.5, 0.8333, 0.3474], ["N", 0.5, 0.3333, 0.3474], ["N", 0.6667, 0.6667, 0.3474], ["N", 0.8333, 1.0, 0.3474], ["N", 0.6667, 0.1667, 0.3474], ["N", 0.8333, 0.5, 0.3474], ["N", 0.0, 0.8333, 0.3474], ["N", 1.0, 0.3333, 0.3474], ["H", 0.3333, 1.0, 0.3266], ["H", 0.1667, 0.1667, 0.3266], ["H", 0.3333, 0.5, 0.3266], ["H", 0.5, 0.8333, 0.3266], ["H", 0.6667, 0.6667, 0.3266], ["H", 0.6667, 0.1667, 0.3266], ["H", 0.8333, 0.5, 0.3266], ["H", 0.0, 0.8333, 0.3266], ["H", 1.0, 0.3333, 0.3266], ["Ga", 0.0189, 0.5093, 0.0008], ["Ga", 0.1779, 0.8389, 0.9967], ["Ga", 0.9972, 0.997, 0.008], ["Ga", 0.1664, 0.3333, 0.0091], ["Ga", 0.3475, 0.6673, 0.9981], ["Ga", 0.3337, 0.1725, 0.0004], ["Ga", 0.5024, 0.5007, 0.0074], ["Ga", 0.673, 0.8381, 0.998], ["Ga", 0.5068, 0.003, 0.9966], ["Ga", 0.6663, 0.3332, 0.9986], ["Ga", 0.8387, 0.6651, 0.997], ["Ga", 0.838, 0.1754, 0.9994], ["N", 0.1838, 0.6778, 0.0128], ["N", 0.3395, 0.0068, 0.0114], ["N", 0.1646, 0.1648, 0.015], ["N", 0.3346, 0.498, 0.0151], ["N", 0.508, 0.8378, 0.0121], ["N", 0.5026, 0.3346, 0.0143], ["N", 0.6718, 0.6684, 0.0121], ["N", 0.835, 0.0055, 0.0136], ["N", 0.6688, 0.169, 0.0125], ["N", 0.8411, 0.5007, 0.0115], ["N", 0.0045, 0.8324, 0.0119], ["N", 0.003, 0.3367, 0.0151], ["Ga", 0.1696, 0.669, 0.0525], ["Ga", 0.3347, 0.9997, 0.0518], ["Ga", 0.1679, 0.1659, 0.0554], ["Ga", 0.3342, 0.5025, 0.0553], ["Ga", 0.501, 0.835, 0.052], ["Ga", 0.501, 0.3318, 0.0541], ["Ga", 0.67, 0.6696, 0.0532], ["Ga", 0.8311, 0.0009, 0.0537], ["Ga", 0.6657, 0.1662, 0.0523], ["Ga", 0.8338, 0.4994, 0.052], ["Ga", 0.0011, 0.8302, 0.0531], ["Ga", 0.9973, 0.3335, 0.0546], ["N", 0.0, 0.5, 0.066], ["N", 0.1667, 0.8333, 0.066], ["N", 0.0, 0.0, 0.066], ["N", 0.1667, 0.3333, 0.066], ["N", 0.3333, 0.6667, 0.066], ["N", 0.3333, 0.1667, 0.066], ["N", 0.5, 0.5, 0.066], ["N", 0.6667, 0.8333, 0.066], ["N", 0.5, 0.0, 0.066], ["N", 0.6667, 0.3333, 0.066], ["N", 0.8333, 0.6667, 0.066], ["N", 0.8333, 0.1667, 0.066], ["Ga", 0.0, 0.5, 0.106], ["Ga", 0.1667, 0.8333, 0.106], ["Ga", 0.0, 0.0, 0.106], ["Ga", 0.1667, 0.3333, 0.106], ["Ga", 0.3333, 0.6667, 0.106], ["Ga", 0.3333, 0.1667, 0.106], ["Ga", 0.5, 0.5, 0.106], ["Ga", 0.6667, 0.8333, 0.106], ["Ga", 0.5, 0.0, 0.106], ["Ga", 0.6667, 0.3333, 0.106], ["Ga", 0.8333, 0.6667, 0.106], ["Ga", 0.8333, 0.1667, 0.106], ["N", 0.1667, 0.6667, 0.119], ["N", 0.3333, 1.0, 0.119], ["N", 0.1667, 0.1667, 0.119], ["N", 0.3333, 0.5, 0.119], ["N", 0.5, 0.8333, 0.119], ["N", 0.5, 0.3333, 0.119], ["N", 0.6667, 0.6667, 0.119], ["N", 0.8333, 1.0, 0.119], ["N", 0.6667, 0.1667, 0.119], ["N", 0.8333, 0.5, 0.119], ["N", 0.0, 0.8333, 0.119], ["N", 1.0, 0.3333, 0.119], ["Ga", 0.1667, 0.6667, 0.159], ["Ga", 0.3333, 1.0, 0.159], ["Ga", 0.1667, 0.1667, 0.159], ["Ga", 0.3333, 0.5, 0.159], ["Ga", 0.5, 0.8333, 0.159], ["Ga", 0.5, 0.3333, 0.159], ["Ga", 0.6667, 0.6667, 0.159], ["Ga", 0.8333, 1.0, 0.159], ["Ga", 0.6667, 0.1667, 0.159], ["Ga", 0.8333, 0.5, 0.159], ["Ga", 0.0, 0.8333, 0.159], ["Ga", 1.0, 0.3333, 0.159], ["N", 0.0, 0.5, 0.172], ["N", 0.1667, 0.8333, 0.172], ["N", 0.0, 0.0, 0.172], ["N", 0.1667, 0.3333, 0.172], ["N", 0.3333, 0.6667, 0.172], ["N", 0.3333, 0.1667, 0.172], ["N", 0.5, 0.5, 0.172], ["N", 0.6667, 0.8333, 0.172], ["N", 0.5, 0.0, 0.172], ["N", 0.6667, 0.3333, 0.172], ["N", 0.8333, 0.6667, 0.172], ["N", 0.8333, 0.1667, 0.172], ["Ga", 0.0, 0.5, 0.2119], ["Ga", 0.1667, 0.8333, 0.2119], ["Ga", 0.0, 0.0, 0.2119], ["Ga", 0.1667, 0.3333, 0.2119], ["Ga", 0.3333, 0.6667, 0.2119], ["Ga", 0.3333, 0.1667, 0.2119], ["Ga", 0.5, 0.5, 0.2119], ["Ga", 0.6667, 0.8333, 0.2119], ["Ga", 0.5, 0.0, 0.2119], ["Ga", 0.6667, 0.3333, 0.2119], ["Ga", 0.8333, 0.6667, 0.2119], ["Ga", 0.8333, 0.1667, 0.2119], ["N", 0.1667, 0.6667, 0.225], ["N", 0.3333, 1.0, 0.225], ["N", 0.1667, 0.1667, 0.225], ["N", 0.3333, 0.5, 0.225], ["N", 0.5, 0.8333, 0.225], ["N", 0.5, 0.3333, 0.225], ["N", 0.6667, 0.6667, 0.225], ["N", 0.8333, 1.0, 0.225], ["N", 0.6667, 0.1667, 0.225], ["N", 0.8333, 0.5, 0.225], ["N", 0.0, 0.8333, 0.225], ["N", 1.0, 0.3333, 0.225], ["H", 0.3333, 1.0, 0.2458], ["H", 0.1667, 0.1667, 0.2458], ["H", 0.3333, 0.5, 0.2458], ["H", 0.5, 0.8333, 0.2458], ["H", 0.6667, 0.6667, 0.2458], ["H", 0.6667, 0.1667, 0.2458], ["H", 0.8333, 0.5, 0.2458], ["H", 0.0, 0.8333, 0.2458], ["H", 1.0, 0.3333, 0.2458], ["O", 0.471, 0.6782, 0.847], ["O", 0.4655, 0.1407, 0.7558], ["O", 0.761, 0.0209, 0.8638], ["Nd", 0.1522, 0.2376, 0.6959], ["O", 0.9523, 0.0904, 0.9133], ["O", 0.6994, 0.9036, 0.7635], ["O", 0.9365, 0.126, 0.7222], ["O", 0.7216, 0.8533, 0.9624], ["O", 0.2358, 0.2999, 0.7635], ["O", 0.275, 0.9795, 0.6699], ["Nd", 0.3924, 0.5183, 0.7483], ["Nd", 0.8195, 0.6583, 0.625], ["O", 0.1703, 0.4406, 0.9099], ["O", 0.4115, 0.5301, 0.7963], ["Nd", 0.7885, 0.0248, 0.8128], ["Nd", 0.9453, 0.2499, 0.8782], ["Ca", 0.0151, 0.4929, 0.7012], ["Ca", 0.1618, 0.0161, 0.6344], ["O", 0.669, 0.3988, 0.6102], ["Nd", 0.0717, 0.6701, 0.8685], ["O", 0.6582, 0.7682, 0.6115], ["O", 0.8405, 0.661, 0.96], ["Ca", 0.3433, 0.7362, 0.7116], ["O", 0.0703, 0.5115, 0.9654], ["Nd", 0.6949, 0.594, 0.7009], ["Nd", 0.4842, 0.9904, 0.654], ["O", 0.4768, 0.1576, 0.8869], ["O", 0.2979, 0.7482, 0.8862], ["O", 0.8103, 0.8196, 0.8285], ["Nd", 0.6194, 0.6346, 0.9362], ["O", 0.8618, 0.2062, 0.9632], ["O", 0.1032, 0.4721, 0.7907], ["Nd", 0.6794, 0.358, 0.763], ["O", 0.7679, 0.6397, 0.9019], ["O", 0.7662, 0.2086, 0.783], ["Nd", 0.4747, 0.6482, 0.6493], ["O", 0.7705, 0.2522, 0.9095], ["O", 0.8525, 0.8111, 0.7131], ["O", 0.5836, 0.228, 0.6692], ["Nd", 0.3772, 0.5037, 0.8798], ["O", 0.534, 0.6753, 0.7057], ["Ca", 0.8134, 0.8441, 0.8754], ["O", 0.8878, 0.1999, 0.6111], ["Nd", 0.6661, 0.3951, 0.8814], ["O", 0.8972, 0.4485, 0.7414], ["Nd", 0.5391, 0.9756, 0.7663], ["Nd", 0.2452, 0.0985, 0.7666], ["Ca", 0.8089, 0.3252, 0.6353], ["O", 0.3222, 0.1977, 0.6108], ["O", 0.1771, 0.4526, 0.722], ["Nd", 0.2586, 0.1045, 0.8684], ["O", 0.3364, 0.7392, 0.7631], ["O", 0.3103, 0.2135, 0.9657], ["Ca", 0.0768, 0.8627, 0.6966], ["O", 0.5701, 0.4641, 0.7388], ["O", 0.8798, 0.4382, 0.8614], ["Nd", 0.0146, 0.83, 0.9281], ["O", 0.2015, 0.2839, 0.8643], ["O", 0.1835, 0.8452, 0.9594], ["O", 0.125, 0.7125, 0.8217], ["O", 0.6025, 0.7903, 0.9051], ["O", 0.0585, 0.8598, 0.7718], ["Nd", 0.1764, 0.2533, 0.9315], ["Ca", 0.4881, 0.3311, 0.6422], ["Nd", 0.4391, 0.1476, 0.9358], ["O", 0.9431, 0.6816, 0.663], ["Nd", 0.7284, 0.0253, 0.9325], ["O", 0.2884, 0.5914, 0.6118], ["O", 0.535, 0.4472, 0.8543], ["O", 0.5206, 0.918, 0.8162], ["Nd", 0.174, 0.2889, 0.8134], ["O", 0.034, 0.642, 0.9167], ["Ca", 0.91, 0.9307, 0.7533], ["O", 0.5172, 0.0068, 0.9591], ["Ca", 0.0342, 0.8682, 0.8181], ["O", 0.9921, 0.1023, 0.7867], ["Ca", 0.1271, 0.3321, 0.6338], ["O", 0.5161, 0.9636, 0.7162], ["O", 0.641, 0.3346, 0.9618], ["Nd", 0.7117, 0.9308, 0.7071], ["O", 0.6566, 0.9189, 0.6629], ["Nd", 0.8659, 0.4254, 0.9416], ["O", 0.9618, 0.248, 0.8317], ["O", 0.1736, 0.8384, 0.6108], ["Ca", 0.8317, 0.9976, 0.6327], ["Ca", 0.901, 0.4069, 0.8159], ["O", 0.3973, 0.6352, 0.9642], ["O", 0.9586, 0.5229, 0.6091], ["Nd", 0.6236, 0.596, 0.818], ["Nd", 0.3235, 0.6802, 0.81], ["O", 0.9591, 0.9233, 0.6093], ["O", 0.3423, 0.7382, 0.666], ["O", 0.2086, 0.0845, 0.7195], ["O", 0.5456, 0.0229, 0.6106], ["Nd", 0.2481, 0.6683, 0.9334], ["O", 0.2167, 0.0987, 0.8194], ["O", 0.3232, 0.3971, 0.6604], ["O", 0.2128, 0.0722, 0.9161], ["O", 0.0436, 0.1193, 0.6574], ["Nd", 0.0824, 0.6645, 0.7628], ["Nd", 0.1389, 0.6619, 0.6408], ["Nd", 0.5198, 0.8915, 0.8665], ["O", 0.018, 0.4197, 0.6591], ["O", 0.4402, 0.4095, 0.9158], ["O", 0.6398, 0.5688, 0.6547], ["Nd", 0.9908, 0.2872, 0.7567], ["Ca", 0.4262, 0.1124, 0.7065], ["O", 0.7547, 0.4944, 0.8007], ["O", 0.1296, 0.7144, 0.7178], ["O", 0.0491, 0.8711, 0.8717]]}, "structure_after_r2scan": {"lattice_angstrom": [[9.567, 5.524, 0.0], [-9.567, 5.524, 0.0], [0.0, 0.0, 49.018]], "sites_fractional": [["Ga", 0.9947, 0.5063, 0.5741], ["Ga", 0.1747, 0.8353, 0.5743], ["Ga", 0.9863, 0.985, 0.5743], ["Ga", 0.1632, 0.3296, 0.566], ["Ga", 0.3241, 0.6571, 0.5769], ["Ga", 0.3273, 0.1642, 0.5756], ["Ga", 0.5012, 0.4963, 0.5667], ["Ga", 0.6573, 0.8226, 0.5764], ["Ga", 0.5048, 0.004, 0.5758], ["Ga", 0.6626, 0.3396, 0.5747], ["Ga", 0.8385, 0.666, 0.5616], ["Ga", 0.8342, 0.1693, 0.5754], ["N", 0.1663, 0.6649, 0.5601], ["N", 0.3381, 0.0049, 0.5604], ["N", 0.1554, 0.1573, 0.56], ["N", 0.334, 0.4975, 0.5592], ["N", 0.4931, 0.826, 0.562], ["N", 0.4932, 0.3273, 0.5589], ["N", 0.6671, 0.6647, 0.5582], ["N", 0.8234, 0.9945, 0.5612], ["N", 0.6711, 0.175, 0.5608], ["N", 0.8281, 0.4947, 0.5569], ["N", 0.0065, 0.8333, 0.558], ["N", 0.0001, 0.3391, 0.5599], ["Ga", 0.167, 0.6669, 0.5207], ["Ga", 0.3353, 0.0009, 0.5209], ["Ga", 0.1657, 0.1634, 0.5197], ["Ga", 0.3333, 0.502, 0.5186], ["Ga", 0.4985, 0.8329, 0.5217], ["Ga", 0.4993, 0.3301, 0.5193], ["Ga", 0.6656, 0.6684, 0.5179], ["Ga", 0.8313, 0.9995, 0.5211], ["Ga", 0.667, 0.1673, 0.5211], ["Ga", 0.8325, 0.4957, 0.518], ["Ga", 0.0051, 0.8371, 0.5185], ["Ga", 0.9973, 0.3338, 0.5196], ["N", 0.0, 0.5, 0.5064], ["N", 0.1667, 0.8333, 0.5064], ["N", 0.0, 0.0, 0.5064], ["N", 0.1667, 0.3333, 0.5064], ["N", 0.3333, 0.6667, 0.5064], ["N", 0.3333, 0.1667, 0.5064], ["N", 0.5, 0.5, 0.5064], ["N", 0.6667, 0.8333, 0.5064], ["N", 0.5, 0.0, 0.5064], ["N", 0.6667, 0.3333, 0.5064], ["N", 0.8333, 0.6667, 0.5064], ["N", 0.8333, 0.1667, 0.5064], ["Ga", 0.0, 0.5, 0.4664], ["Ga", 0.1667, 0.8333, 0.4664], ["Ga", 0.0, 0.0, 0.4664], ["Ga", 0.1667, 0.3333, 0.4664], ["Ga", 0.3333, 0.6667, 0.4664], ["Ga", 0.3333, 0.1667, 0.4664], ["Ga", 0.5, 0.5, 0.4664], ["Ga", 0.6667, 0.8333, 0.4664], ["Ga", 0.5, 0.0, 0.4664], ["Ga", 0.6667, 0.3333, 0.4664], ["Ga", 0.8333, 0.6667, 0.4664], ["Ga", 0.8333, 0.1667, 0.4664], ["N", 0.1667, 0.6667, 0.4534], ["N", 0.3333, 1.0, 0.4534], ["N", 0.1667, 0.1667, 0.4534], ["N", 0.3333, 0.5, 0.4534], ["N", 0.5, 0.8333, 0.4534], ["N", 0.5, 0.3333, 0.4534], ["N", 0.6667, 0.6667, 0.4534], ["N", 0.8333, 1.0, 0.4534], ["N", 0.6667, 0.1667, 0.4534], ["N", 0.8333, 0.5, 0.4534], ["N", 0.0, 0.8333, 0.4534], ["N", 1.0, 0.3333, 0.4534], ["Ga", 0.1667, 0.6667, 0.4134], ["Ga", 0.3333, 1.0, 0.4134], ["Ga", 0.1667, 0.1667, 0.4134], ["Ga", 0.3333, 0.5, 0.4134], ["Ga", 0.5, 0.8333, 0.4134], ["Ga", 0.5, 0.3333, 0.4134], ["Ga", 0.6667, 0.6667, 0.4134], ["Ga", 0.8333, 1.0, 0.4134], ["Ga", 0.6667, 0.1667, 0.4134], ["Ga", 0.8333, 0.5, 0.4134], ["Ga", 0.0, 0.8333, 0.4134], ["Ga", 1.0, 0.3333, 0.4134], ["N", 0.0, 0.5, 0.4004], ["N", 0.1667, 0.8333, 0.4004], ["N", 0.0, 0.0, 0.4004], ["N", 0.1667, 0.3333, 0.4004], ["N", 0.3333, 0.6667, 0.4004], ["N", 0.3333, 0.1667, 0.4004], ["N", 0.5, 0.5, 0.4004], ["N", 0.6667, 0.8333, 0.4004], ["N", 0.5, 0.0, 0.4004], ["N", 0.6667, 0.3333, 0.4004], ["N", 0.8333, 0.6667, 0.4004], ["N", 0.8333, 0.1667, 0.4004], ["Ga", 0.0, 0.5, 0.3605], ["Ga", 0.1667, 0.8333, 0.3605], ["Ga", 0.0, 0.0, 0.3605], ["Ga", 0.1667, 0.3333, 0.3605], ["Ga", 0.3333, 0.6667, 0.3605], ["Ga", 0.3333, 0.1667, 0.3605], ["Ga", 0.5, 0.5, 0.3605], ["Ga", 0.6667, 0.8333, 0.3605], ["Ga", 0.5, 0.0, 0.3605], ["Ga", 0.6667, 0.3333, 0.3605], ["Ga", 0.8333, 0.6667, 0.3605], ["Ga", 0.8333, 0.1667, 0.3605], ["N", 0.1667, 0.6667, 0.3474], ["N", 0.3333, 1.0, 0.3474], ["N", 0.1667, 0.1667, 0.3474], ["N", 0.3333, 0.5, 0.3474], ["N", 0.5, 0.8333, 0.3474], ["N", 0.5, 0.3333, 0.3474], ["N", 0.6667, 0.6667, 0.3474], ["N", 0.8333, 1.0, 0.3474], ["N", 0.6667, 0.1667, 0.3474], ["N", 0.8333, 0.5, 0.3474], ["N", 0.0, 0.8333, 0.3474], ["N", 1.0, 0.3333, 0.3474], ["H", 0.3333, 1.0, 0.3266], ["H", 0.1667, 0.1667, 0.3266], ["H", 0.3333, 0.5, 0.3266], ["H", 0.5, 0.8333, 0.3266], ["H", 0.6667, 0.6667, 0.3266], ["H", 0.6667, 0.1667, 0.3266], ["H", 0.8333, 0.5, 0.3266], ["H", 0.0, 0.8333, 0.3266], ["H", 1.0, 0.3333, 0.3266], ["Ga", 0.0159, 0.5069, 0.0002], ["Ga", 0.1752, 0.8345, 0.9957], ["Ga", 0.9963, 0.996, 0.0073], ["Ga", 0.1679, 0.334, 0.0062], ["Ga", 0.3453, 0.6697, 0.9974], ["Ga", 0.3281, 0.1732, 0.9988], ["Ga", 0.5005, 0.4993, 0.0058], ["Ga", 0.669, 0.8381, 0.9974], ["Ga", 0.5051, 0.0076, 0.9948], ["Ga", 0.6652, 0.334, 0.9985], ["Ga", 0.8369, 0.6657, 0.9963], ["Ga", 0.8421, 0.1719, 0.9977], ["N", 0.1803, 0.6745, 0.0127], ["N", 0.3362, 0.0073, 0.0104], ["N", 0.1622, 0.1645, 0.0152], ["N", 0.3346, 0.4995, 0.0144], ["N", 0.5056, 0.8411, 0.0116], ["N", 0.4992, 0.3325, 0.0139], ["N", 0.6695, 0.6683, 0.0117], ["N", 0.8333, 0.0023, 0.0135], ["N", 0.6728, 0.1702, 0.0114], ["N", 0.8398, 0.5017, 0.0115], ["N", 0.0037, 0.8317, 0.0117], ["N", 0.0031, 0.3349, 0.0145], ["Ga", 0.1694, 0.6686, 0.0521], ["Ga", 0.3344, 0.0, 0.0509], ["Ga", 0.1676, 0.1666, 0.0549], ["Ga", 0.3336, 0.502, 0.0544], ["Ga", 0.5007, 0.8356, 0.0514], ["Ga", 0.5005, 0.3318, 0.0535], ["Ga", 0.6693, 0.6692, 0.0525], ["Ga", 0.8309, 0.0008, 0.0533], ["Ga", 0.6665, 0.1661, 0.0514], ["Ga", 0.834, 0.4998, 0.0517], ["Ga", 0.0011, 0.8302, 0.0526], ["Ga", 0.998, 0.3331, 0.0537], ["N", 0.0, 0.5, 0.066], ["N", 0.1667, 0.8333, 0.066], ["N", 0.0, 0.0, 0.066], ["N", 0.1667, 0.3333, 0.066], ["N", 0.3333, 0.6667, 0.066], ["N", 0.3333, 0.1667, 0.066], ["N", 0.5, 0.5, 0.066], ["N", 0.6667, 0.8333, 0.066], ["N", 0.5, 0.0, 0.066], ["N", 0.6667, 0.3333, 0.066], ["N", 0.8333, 0.6667, 0.066], ["N", 0.8333, 0.1667, 0.066], ["Ga", 0.0, 0.5, 0.106], ["Ga", 0.1667, 0.8333, 0.106], ["Ga", 0.0, 0.0, 0.106], ["Ga", 0.1667, 0.3333, 0.106], ["Ga", 0.3333, 0.6667, 0.106], ["Ga", 0.3333, 0.1667, 0.106], ["Ga", 0.5, 0.5, 0.106], ["Ga", 0.6667, 0.8333, 0.106], ["Ga", 0.5, 0.0, 0.106], ["Ga", 0.6667, 0.3333, 0.106], ["Ga", 0.8333, 0.6667, 0.106], ["Ga", 0.8333, 0.1667, 0.106], ["N", 0.1667, 0.6667, 0.119], ["N", 0.3333, 1.0, 0.119], ["N", 0.1667, 0.1667, 0.119], ["N", 0.3333, 0.5, 0.119], ["N", 0.5, 0.8333, 0.119], ["N", 0.5, 0.3333, 0.119], ["N", 0.6667, 0.6667, 0.119], ["N", 0.8333, 1.0, 0.119], ["N", 0.6667, 0.1667, 0.119], ["N", 0.8333, 0.5, 0.119], ["N", 0.0, 0.8333, 0.119], ["N", 1.0, 0.3333, 0.119], ["Ga", 0.1667, 0.6667, 0.159], ["Ga", 0.3333, 1.0, 0.159], ["Ga", 0.1667, 0.1667, 0.159], ["Ga", 0.3333, 0.5, 0.159], ["Ga", 0.5, 0.8333, 0.159], ["Ga", 0.5, 0.3333, 0.159], ["Ga", 0.6667, 0.6667, 0.159], ["Ga", 0.8333, 1.0, 0.159], ["Ga", 0.6667, 0.1667, 0.159], ["Ga", 0.8333, 0.5, 0.159], ["Ga", 0.0, 0.8333, 0.159], ["Ga", 1.0, 0.3333, 0.159], ["N", 0.0, 0.5, 0.172], ["N", 0.1667, 0.8333, 0.172], ["N", 0.0, 0.0, 0.172], ["N", 0.1667, 0.3333, 0.172], ["N", 0.3333, 0.6667, 0.172], ["N", 0.3333, 0.1667, 0.172], ["N", 0.5, 0.5, 0.172], ["N", 0.6667, 0.8333, 0.172], ["N", 0.5, 0.0, 0.172], ["N", 0.6667, 0.3333, 0.172], ["N", 0.8333, 0.6667, 0.172], ["N", 0.8333, 0.1667, 0.172], ["Ga", 0.0, 0.5, 0.2119], ["Ga", 0.1667, 0.8333, 0.2119], ["Ga", 0.0, 0.0, 0.2119], ["Ga", 0.1667, 0.3333, 0.2119], ["Ga", 0.3333, 0.6667, 0.2119], ["Ga", 0.3333, 0.1667, 0.2119], ["Ga", 0.5, 0.5, 0.2119], ["Ga", 0.6667, 0.8333, 0.2119], ["Ga", 0.5, 0.0, 0.2119], ["Ga", 0.6667, 0.3333, 0.2119], ["Ga", 0.8333, 0.6667, 0.2119], ["Ga", 0.8333, 0.1667, 0.2119], ["N", 0.1667, 0.6667, 0.225], ["N", 0.3333, 1.0, 0.225], ["N", 0.1667, 0.1667, 0.225], ["N", 0.3333, 0.5, 0.225], ["N", 0.5, 0.8333, 0.225], ["N", 0.5, 0.3333, 0.225], ["N", 0.6667, 0.6667, 0.225], ["N", 0.8333, 1.0, 0.225], ["N", 0.6667, 0.1667, 0.225], ["N", 0.8333, 0.5, 0.225], ["N", 0.0, 0.8333, 0.225], ["N", 1.0, 0.3333, 0.225], ["H", 0.3333, 1.0, 0.2458], ["H", 0.1667, 0.1667, 0.2458], ["H", 0.3333, 0.5, 0.2458], ["H", 0.5, 0.8333, 0.2458], ["H", 0.6667, 0.6667, 0.2458], ["H", 0.6667, 0.1667, 0.2458], ["H", 0.8333, 0.5, 0.2458], ["H", 0.0, 0.8333, 0.2458], ["H", 1.0, 0.3333, 0.2458], ["O", 0.3882, 0.6352, 0.8508], ["O", 0.4574, 0.1321, 0.7569], ["O", 0.7314, 0.0225, 0.8617], ["Nd", 0.1368, 0.2191, 0.6976], ["O", 0.9161, 0.0721, 0.9082], ["O", 0.6932, 0.9115, 0.7607], ["O", 0.9231, 0.1182, 0.7209], ["O", 0.7082, 0.8581, 0.9615], ["O", 0.2239, 0.281, 0.7669], ["O", 0.2778, 0.9876, 0.6712], ["Nd", 0.3708, 0.4942, 0.7487], ["Nd", 0.8033, 0.657, 0.6253], ["O", 0.1786, 0.427, 0.912], ["O", 0.4196, 0.5414, 0.7942], ["Nd", 0.7675, 0.022, 0.8122], ["Nd", 0.9096, 0.2385, 0.8753], ["Ca", 0.9996, 0.4638, 0.7024], ["Ca", 0.1458, 0.9973, 0.6358], ["O", 0.6577, 0.4015, 0.6093], ["Nd", 0.0692, 0.6659, 0.868], ["O", 0.6418, 0.7532, 0.6111], ["O", 0.8364, 0.6677, 0.9593], ["Ca", 0.3325, 0.7326, 0.7107], ["O", 0.0562, 0.4962, 0.9648], ["Nd", 0.6629, 0.5903, 0.7025], ["Nd", 0.4778, 0.9844, 0.6543], ["O", 0.4621, 0.1675, 0.8861], ["O", 0.283, 0.7797, 0.8908], ["O", 0.7907, 0.8173, 0.828], ["Nd", 0.6287, 0.6501, 0.934], ["O", 0.8848, 0.1854, 0.9613], ["O", 0.098, 0.4615, 0.7882], ["Nd", 0.6692, 0.3458, 0.763], ["O", 0.7924, 0.6935, 0.9034], ["O", 0.7456, 0.195, 0.7827], ["Nd", 0.4624, 0.6436, 0.6491], ["O", 0.7542, 0.2462, 0.9102], ["O", 0.8349, 0.8028, 0.7134], ["O", 0.5852, 0.2217, 0.6671], ["Nd", 0.3652, 0.4664, 0.8799], ["O", 0.5118, 0.6679, 0.708], ["Ca", 0.8159, 0.8685, 0.8754], ["O", 0.8853, 0.1993, 0.6113], ["Nd", 0.6529, 0.3897, 0.8802], ["O", 0.885, 0.4312, 0.7429], ["Nd", 0.5198, 0.9609, 0.7658], ["Nd", 0.2378, 0.0846, 0.7675], ["Ca", 0.7921, 0.3195, 0.6352], ["O", 0.3081, 0.1917, 0.611], ["O", 0.1596, 0.4222, 0.7227], ["Nd", 0.2397, 0.0854, 0.8678], ["O", 0.3161, 0.7346, 0.7615], ["O", 0.2929, 0.2261, 0.9657], ["Ca", 0.0667, 0.8552, 0.6969], ["O", 0.5458, 0.4371, 0.7372], ["O", 0.8735, 0.4342, 0.8616], ["Nd", 0.0118, 0.8146, 0.9255], ["O", 0.19, 0.264, 0.8633], ["O", 0.1726, 0.8193, 0.9589], ["O", 0.0996, 0.682, 0.8213], ["O", 0.5877, 0.7966, 0.904], ["O", 0.0512, 0.8484, 0.7711], ["Nd", 0.1087, 0.217, 0.9325], ["Ca", 0.4756, 0.3239, 0.6431], ["Nd", 0.4328, 0.1814, 0.9332], ["O", 0.9701, 0.7341, 0.6564], ["Nd", 0.7017, 0.0188, 0.9313], ["O", 0.282, 0.5864, 0.6118], ["O", 0.5387, 0.4569, 0.8528], ["O", 0.5032, 0.8904, 0.8151], ["Nd", 0.1523, 0.2667, 0.8133], ["O", 0.0086, 0.6115, 0.9152], ["Ca", 0.9017, 0.9244, 0.7531], ["O", 0.5177, 0.0301, 0.9577], ["Ca", 0.0164, 0.8514, 0.817], ["O", 0.9723, 0.0895, 0.7873], ["Ca", 0.1176, 0.3291, 0.6362], ["O", 0.5063, 0.9599, 0.7161], ["O", 0.6407, 0.3446, 0.9621], ["Nd", 0.6987, 0.925, 0.7084], ["O", 0.643, 0.9066, 0.6632], ["Nd", 0.8553, 0.4198, 0.941], ["O", 0.9452, 0.2431, 0.8302], ["O", 0.1945, 0.8461, 0.6107], ["Ca", 0.8237, 0.9947, 0.6342], ["Ca", 0.9045, 0.4201, 0.8154], ["O", 0.3891, 0.6437, 0.9632], ["O", 0.9494, 0.5337, 0.6084], ["Nd", 0.6225, 0.5935, 0.8156], ["Nd", 0.3055, 0.6612, 0.8077], ["O", 0.9449, 0.9134, 0.6087], ["O", 0.3333, 0.7374, 0.6649], ["O", 0.1941, 0.0732, 0.721], ["O", 0.5533, 0.0305, 0.6111], ["Nd", 0.2309, 0.6526, 0.9325], ["O", 0.2003, 0.0804, 0.8192], ["O", 0.3175, 0.399, 0.6607], ["O", 0.192, 0.0731, 0.9166], ["O", 0.0343, 0.1155, 0.6576], ["Nd", 0.0708, 0.6517, 0.7606], ["Nd", 0.1277, 0.6614, 0.6411], ["Nd", 0.4907, 0.8589, 0.866], ["O", 0.0025, 0.4251, 0.6582], ["O", 0.5034, 0.4194, 0.9139], ["O", 0.6308, 0.564, 0.656], ["Nd", 0.9699, 0.2688, 0.7576], ["Ca", 0.4226, 0.1143, 0.7073], ["O", 0.7471, 0.4953, 0.7987], ["O", 0.1072, 0.6899, 0.715], ["O", 0.0443, 0.8599, 0.8699]]}, "definitions": "The barrier for holes is the channel's valence edge less the insulator's, and that for electrons is the insulator's conduction edge less the channel's. By our own rule, the glass's valence edge passes over one filled level for every 20 anions, which in oxides usually puts it 0.2 to 0.7 eV under the highest, and with nitrogen can put it further. Its conduction edge passes over up to as many empty levels that are spread over fewer than ten atoms.", "run_times": ["r²SCAN and HSE06 on the channel's crystal in our DFT code (4 atoms): 11 s on 16 vCPUs (Intel Xeon).", "melt, quench and vibrations of the glass with PET-MAD, 6 runs (94 atoms): 1,432 to 1,549 s each on 4 vCPUs (AMD EPYC).", "r²SCAN relaxation of the glass in our DFT code, 6 runs (94 atoms): 232 to 906 s each on 16 vCPUs (AMD EPYC, Intel Xeon).", "levels of the glass in our DFT code, once with HSE06 and twice with dielectric-dependent PBE0, 6 runs (94 atoms): 239 to 654 s each on 16 vCPUs (AMD EPYC, Intel Xeon).", "melt and quench of the insulator on the channel with PET-MAD, 10 runs (278 atoms): 855 to 1,534 s each on 16 vCPUs (AMD EPYC, Intel Xeon).", "r²SCAN relaxation of the stack in our DFT code, 10 runs (368 atoms): 511 to 2,092 s each on 16 vCPUs (AMD EPYC, Intel Xeon)."]}